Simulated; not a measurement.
{"formula": "MgAl4O7", "space_group": "C2/c", "property": "electronic permittivity and Born charges", "method": {"name": "HSE06 perturbation theory, with the ions held, on the structure from r²SCAN", "program": "dft", "known_error": "In our tests of HSE06 on 19 crystals without moments, the electronic permittivity was typically 2% from the measured one, and at worst 35% too low."}, "notes": ["The indices and the reflectance, at normal incidence, hold well below the gap and above the vibrations, and the polarisability is by Clausius and Mossotti's relation. A single permittivity is a mean over directions, and the single index and the reflectance follow from the mean electronic permittivity. The principal indices are listed lowest first, and the birefringence is their spread.", "Tensors have x along a and y in the plane of a and b, and a Born tensor is that of the atom at its site's listed position, with a row for each direction of the field. An element's sites are numbered in the structure's order.", "The structure's stability wasn't tested in HSE06.", "The remaining notes are on the crystal's structure and ground state.", "The gap in r²SCAN is typically 20 to 30% too narrow, by our tests."], "values": {"electronic_permittivity": 2.63, "refractive_index": 1.62, "principal_refractive_indices": [1.612, 1.612, 1.639], "birefringence": 0.027, "reflectance_below_the_gap": 0.056, "electronic_polarisability_Å3_per_formula_unit": 11.4, "electronic_permittivity_tensor": [[2.61, 0, 0.02], [0, 2.6, 0], [0.02, 0, 2.68]], "born_charges_e": [{"site": "Mg", "mean": 2.07, "tensor": [[1.89, 0, 0.03], [0, 2.15, 0], [0.04, 0, 2.16]]}, {"site": "Al1", "mean": 2.69, "tensor": [[2.64, -0.01, 0.08], [0.04, 2.52, -0.01], [0.07, -0.1, 2.9]]}, {"site": "Al2", "mean": 2.63, "tensor": [[2.6, -0.13, 0.06], [-0.09, 2.56, -0.14], [0.08, 0.03, 2.73]]}, {"site": "O1", "mean": -1.91, "tensor": [[-2.04, 0, -0.1], [0, -1.67, 0], [-0.04, 0, -2.04]]}, {"site": "O2", "mean": -1.79, "tensor": [[-1.34, 0.08, -0.16], [0.06, -2.27, 0.11], [-0.15, 0.13, -1.75]]}, {"site": "O3", "mean": -1.79, "tensor": [[-1.72, 0.13, 0.23], [0.13, -1.67, 0.23], [0.21, 0.24, -1.97]]}, {"site": "O4", "mean": -1.82, "tensor": [[-2.11, 0.28, -0.17], [0.24, -1.39, -0.16], [-0.2, -0.16, -1.97]]}]}, "measured": ["Measured on MgAl4O7 (spinel, Fd-3m): refractive index 1.724 (at 589 nm, synthetic, alumina-rich)."], "structure": {"cell": {"a": 12.331, "b": 8.648, "c": 5.273, "beta": 105.94}, "sites": [["Mg", "4e", 0, 0.2132, 0.25], ["Al", "8f", 0.1203, 0.4377, 0.7106], ["Al", "8f", 0.1509, 0.0832, 0.8284], ["O", "4e", 0, 0.4599, 0.25], ["O", "8f", 0.1067, 0.2442, 0.6259], ["O", "8f", 0.1078, 0.0786, 0.12], ["O", "8f", 0.1988, 0.4428, 0.0522]], "relaxed_in": "r²SCAN", "starting_structure": "a guess, made by putting other elements into another crystal's structure, and relaxing or resizing it with learned potentials"}, "ground_state": {"method": "r²SCAN", "program": "dft", "energy_above_hull_meV_per_atom": 54, "magnetic_order": "none"}, "run_times": {"this_property": ["HSE06 single point (24 atoms, 12 k-points): 12 s on 16 vCPUs (AMD EPYC).", "HSE06 DFPT permittivity and Born charges with their ground state (24 atoms, 12 k-points): 3.2 min on 16 vCPUs (AMD EPYC).", "Together these used 55 vCPU-minutes."]}}